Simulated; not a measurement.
{"formula": "MgNiZn", "space_group": "Imma", "property": "orbital make-up of the electronic states", "method": {"name": "r²SCAN, with Löwdin's projections of the states", "program": "our DFT code", "known_error": "In our tests on 61 crystals, our DFT code and VASP agreed within 0.05 eV on a centre and 1 point on a share nine times in ten, but another choice of orbitals often changes a share by 10 to 60% of itself, and typically moves a centre by 0.1 eV, or by 0.3 for an early metal's d and 0.7 for a metal's p."}, "notes": ["Our DFT code projects the states on free atoms' orbitals, made orthogonal by Löwdin's method, and our own script averages over energy, so counts and shares are approximate.", "A shell's centre is the mean energy of the middle 80% of its filled states, over all its element's atoms, and its marks are the means around their 10% and 90% points. Its count includes its share of the bonds, so a formally empty shell has one too.", "In our tests against measurement (in arXiv:1505.05245 and arXiv:2007.11150), r²SCAN put the d states of Zn and Cd 1.6 to 3.2 eV too high.", "Energies are from the Fermi level, and states are counted down to −12 eV, or −17 for Zn 3d. A shell may have gaps between its marks, so its centre is a mean and needn't be a level. Weight in a distant band can pull a mark far out, and the centre too.", "Densities of states are of both spins, and are converged to about 5%, except beside narrow peaks and in dips. Those at the Fermi level are averaged over about 0.1 eV, so beside a steep edge they take in its tail."], "caution": "Some of these results are doubtful; see the notes after them.", "values": {"filled_shells": {"Ni 3d": {"electrons_per_atom": 9.1, "centre_eV": -1.67, "lower_mark_eV": -2.8, "upper_mark_eV": -0.7}, "Zn 3d": {"electrons_per_atom": 10.0, "centre_eV": -7.53, "lower_mark_eV": -8.0, "upper_mark_eV": -7.1}}, "states_at_the_fermi_level_per_eV_per_atom": 0.42, "mean_states_per_eV_per_atom_in_ranges_from_the_fermi_level": {"−1.5 to 0 eV": 1.01, "−0.3 to 0 eV": 0.4, "0 to 0.3 eV": 0.4, "0 to 1.5 eV": 0.32}, "shares_at_the_fermi_level_percent": {"Ni 3d": 38, "Zn 3d": 1, "the rest": 61}, "states_at_the_fermi_level_per_eV_per_atom_of_its_element": {"Ni 3d": 0.48, "Zn 3d": 0.011}}, "structure": {"cell": {"a": 4.922, "b": 5.085, "c": 6.782}, "sites": [["Mg", "4e", 0, 0.25, 0.6341], ["Ni", "4a", 0, 0, 0], ["Zn", "4c", 0.25, 0.25, 0.25]], "relaxed_in": "r²SCAN", "starting_structure": "a calculated one from the Open Quantum Materials Database"}, "ground_state": {"method": "r²SCAN", "program": "our DFT code", "energy_above_hull_meV_per_atom": 0, "magnetic_order": "none"}, "notes_on_the_results": {"notes": ["Within 1.5 eV of the Fermi level the density of states, per eV and atom and averaged over about 0.1 eV, is highest (3.04) at the lower end of that range. Within 1.5 eV of the Fermi level it is lowest (0.20) at +1.05 eV.", "The rest of the states lies in shells that aren't named, such as most elements' outer s, or in no orbital, as between the atoms. At the Fermi level it is so large that the named shells are a poor description. Most metals' empty p shells aren't projected on, so their neighbours' counts and shares take in part of that weight."]}, "run_times": {"this_property": ["Our DFT code, r²SCAN single point with density of states (6 atoms, 10×10×10 k-mesh, 19×19×19 k-mesh for the density of states): 22 s on 16 vCPUs (AMD EPYC)."]}}